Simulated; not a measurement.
{"material": "amorphous SiO₂/largely crystalline HfO₂ with an oxide layer of 75% Ba and 25% Po", "family": "dipole layers between amorphous silica and largely crystalline hafnia", "design": {"dopant": "Ba", "codopant": "Po", "share": 25}, "added_cations_1e14_per_cm2": {"Ba": 5.44, "Po": 1.81}, "method": "Learned potentials made this structure. NEP89 quenched the two films, and PET-MAD relaxed them, and then, with every mass set to 25 u, melted the middle of the stack at 5000 K, held it at 3200 K for 4.5 ps, cooled it to 1400 K in 9 ps and then to 100 K, and relaxed it. r²SCAN at 500 eV (PAW, Γ point, dipole correction) then relaxed it for up to 12 steps, towards 0.12 eV/Å. Atoms tagged 0 stayed where the potentials put them, and those tagged 2 moved as one body. The undoped stacks' and crystalline oxides' values were calculated beforehand in the DFT code, with the same PAW files. A threshold shift is the vacuum step of a blank, which is the same stack with a layer of HfO₂, less this stack's.", "check_against_measurements": "This method missed its check: for six elements, differences between mean shifts were 0.32 V off, where 0.25 was allowed and predicting no change gives 0.44. That supports a large change's direction, and not its size. The other quantities are unchecked. No measured shift was compared for Ba. No measured shift was compared for Po.", "limits": "There is no silicon channel, gate metal or fixed charge, and the layer was put at the interface by hand. The potentials have no explicit long-range electrostatics. PET-MAD's energies favour large dipoles more than r²SCAN's do, so it probably exaggerates differences between layers. The slab's free faces can set its gap. The melt's height is fixed by an assumed volume for each oxide, which the added thickness mostly repeats.", "note": "This is one small glass. Its step scatters from glass to glass by 0.6 to 1.2 V, depending on the layer, so only the mean of many is a prediction. A state's shares are as the DFT code divides it among the atoms, and another division would give other shares.", "zero_of_the_shifts": "The blank only adds HfO₂ to HfO₂, which should shift nothing, yet its vacuum step lies 0.26 ± 0.05 V from that of the stack with no layer, for an unknown cause. So the zero of these shifts is unsure by about that much, and those from the blank were mostly more negative than the measured ones.", "threshold_shift_of_all_cells_V": {"mean": -1.208, "standard_error": 0.083, "cells": 128, "mean_from_the_stack_with_no_layer": -0.944}, "r2SCAN": {"vacuum_step_hafnia_less_silica_eV": 0.784, "slab_gap_eV": 3.641, "highest_filled_state_shares": {"Si": 0.0, "O": 0.88, "Hf": 0.04, "Ba": 0.0, "Po": 0.08}, "lowest_empty_state_shares": {"Si": 0.01, "O": 0.46, "Hf": 0.04, "Ba": 0.12, "Po": 0.37}, "threshold_shift_V": -1.181, "largest_force_left_eV_per_angstrom": 0.07, "dopants": {"Ba": {"effective_coordination_number": 6.25, "oxygen_bond_angstrom": 2.737, "share_of_its_oxygens_on_Si": 0.53, "share_of_its_oxygens_on_Hf": 0.57}, "Po": {"effective_coordination_number": 3.81, "oxygen_bond_angstrom": 2.098, "share_of_its_oxygens_on_Si": 0.12, "share_of_its_oxygens_on_Hf": 0.75}}, "Si_O_Si_bridges": 41, "oxygens_on_one_Si": 14, "O_O_bonds": 0}, "structure_from_the_learned_potentials": {"cell_angstrom": [10.5, 10.5, 31.0], "elements": "Si O O Si Si Si Si O O Si Si O Si O O O O O O Si O O Si O O O O Si O Si O Si O O O O O O Si O O O Si O Si O Si Si O Si O Si Si O O Si O O O O O O O Si O Si O O O O O O O O O O Hf O O O O O O Hf Hf O Hf Hf Hf Hf O Hf O O Hf Hf Hf O O O O O O Hf Hf O O O O O O O Hf O O Hf O O O O O Hf O Hf O O O O O O O Hf O Hf O Hf Hf O O O Hf O Hf Hf Ba Po O O Ba O O O Ba O O Ba Ba Po O O Ba O", "tags": "111001111100101010001101100110101000101010111000011100101001101101110101111211211211111112111211211121221121112122111221211122121221121121112211111111111111111111", "positions_angstrom": [[9.514, 3.848, 14.297], [4.713, 4.769, 10.587], [3.411, 8.829, 15.69], [3.596, 3.694, 6.858], [5.059, 10.08, 8.678], [6.92, 3.997, 12.512], [4.585, 2.145, 15.783], [5.672, 7.774, 14.499], [10.06, 5.379, 13.807], [1.099, 8.527, 12.342], [6.963, 6.134, 8.446], [6.933, 4.547, 8.736], [7.245, 8.023, 14.104], [4.485, 0.013, 5.468], [4.426, 7.337, 11.524], [4.47, 0.942, 7.982], [7.973, 3.814, 13.705], [0.477, 1.61, 8.125], [4.698, 9.013, 7.53], [1.615, 8.083, 7.317], [3.514, 5.159, 12.893], [0.001, 5.974, 9.494], [4.222, 6.594, 6.811], [0.56, 4.637, 11.615], [7.616, 3.342, 11.163], [10.227, 4.294, 7.468], [6.672, 10.283, 8.845], [3.939, 8.911, 11.492], [9.486, 4.007, 15.88], [5.058, 1.201, 6.465], [8.252, 7.333, 15.105], [3.952, 9.093, 6.067], [10.008, 0.094, 9.955], [4.401, 7.62, 5.53], [2.312, 8.982, 6.108], [0.42, 6.954, 7.245], [0.195, 7.28, 11.925], [8.428, 6.353, 7.743], [4.288, 3.3, 9.939], [5.656, 6.439, 7.554], [7.226, 9.676, 14.221], [4.059, 3.789, 8.406], [4.435, 4.216, 13.879], [3.242, 2.508, 10.785], [7.082, 3.19, 9.606], [4.502, 2.638, 6.014], [7.608, 0.792, 7.946], [0.862, 3.185, 7.942], [8.03, 2.126, 8.817], [7.368, 6.605, 11.446], [10.373, 2.614, 13.759], [1.179, 5.136, 10.202], [9.959, 5.845, 7.984], [2.048, 3.235, 6.842], [7.489, 7.912, 12.418], [10.395, 0.1, 8.379], [6.961, 6.932, 9.905], [1.39, 3.783, 9.369], [3.802, 5.15, 6.21], [4.525, 9.642, 10.143], [3.643, 3.087, 14.762], [8.996, 0.065, 7.517], [5.156, 5.206, 14.933], [3.833, 5.82, 11.426], [0.916, 9.347, 8.118], [10.139, 5.809, 12.272], [5.685, 2.448, 9.843], [4.34, 9.686, 12.856], [6.688, 1.162, 6.63], [2.468, 6.002, 10.545], [2.917, 7.122, 7.726], [6.47, 5.556, 12.273], [3.945, 0.646, 21.483], [1.642, 3.645, 20.778], [0.447, 9.706, 15.987], [6.748, 0.501, 25.532], [8.382, 1.447, 19.645], [5.328, 2.977, 16.928], [8.678, 6.277, 23.892], [7.525, 2.716, 18.368], [9.378, 5.703, 18.419], [9.942, 4.237, 23.151], [3.606, 3.444, 18.762], [3.891, 10.08, 17.88], [5.23, 9.885, 14.779], [0.896, 8.638, 20.762], [5.648, 2.994, 19.089], [9.399, 7.33, 19.696], [0.268, 2.584, 22.21], [5.276, 6.077, 24.402], [9.745, 0.909, 18.235], [5.588, 2.501, 22.589], [7.179, 10.361, 19.296], [3.589, 9.668, 24.36], [5.761, 10.29, 20.669], [10.338, 6.172, 22.709], [7.615, 7.855, 23.186], [3.513, 0.965, 16.256], [1.968, 1.023, 18.587], [4.513, 8.916, 19.594], [6.661, 5.078, 25.376], [0.315, 9.881, 12.749], [0.381, 7.778, 23.656], [5.508, 10.12, 24.342], [2.657, 7.83, 20.105], [9.107, 7.786, 21.749], [7.422, 2.944, 23.442], [6.312, 6.238, 22.539], [3.48, 5.812, 20.419], [3.398, 8.033, 21.977], [2.0, 2.74, 23.277], [10.378, 5.842, 20.77], [2.753, 0.812, 23.104], [6.074, 8.148, 24.512], [2.252, 9.056, 18.487], [0.058, 4.424, 19.403], [4.344, 3.176, 21.114], [6.394, 0.533, 22.724], [4.634, 4.364, 23.378], [1.747, 8.036, 13.787], [3.522, 6.809, 24.904], [3.053, 4.564, 22.039], [1.235, 4.085, 17.893], [0.536, 10.163, 19.253], [8.557, 9.534, 23.803], [9.901, 1.069, 23.247], [4.63, 1.043, 19.074], [8.913, 2.664, 25.481], [1.603, 6.486, 18.891], [1.849, 5.903, 22.869], [4.469, 1.555, 23.928], [2.899, 1.945, 20.073], [9.565, 10.492, 20.738], [8.191, 1.193, 24.362], [5.523, 9.595, 16.767], [10.213, 9.569, 22.488], [8.315, 4.32, 24.577], [6.22, 4.83, 19.632], [1.433, 1.051, 21.278], [6.541, 1.955, 20.728], [2.472, 7.936, 23.66], [1.467, 9.867, 23.408], [2.963, 5.229, 18.17], [4.222, 6.8, 15.78], [0.822, 2.182, 16.41], [1.886, 9.9, 14.688], [5.631, 1.317, 14.853], [8.76, 5.804, 11.461], [1.081, 1.799, 11.505], [6.466, 8.665, 21.646], [5.511, 3.367, 12.971], [9.635, 2.935, 20.468], [8.259, 0.001, 11.714], [2.605, 5.793, 16.164], [4.66, 6.414, 17.616], [7.28, 4.96, 16.854], [0.204, 6.703, 16.26], [5.829, 6.728, 20.453], [7.467, 7.33, 19.358], [9.969, 8.642, 18.366], [8.126, 9.74, 16.914], [2.304, 8.904, 11.317]]}, "structure_after_r2SCAN": {"cell_angstrom": [10.5, 10.5, 31.0], "elements": "Si O O Si Si Si Si O O Si Si O Si O O O O O O Si O O Si O O O O Si O Si O Si O O O O O O Si O O O Si O Si O Si Si O Si O Si Si O O Si O O O O O O O Si O Si O O O O O O O O O O Hf O O O O O O Hf Hf O Hf Hf Hf Hf O Hf O O Hf Hf Hf O O O O O O Hf Hf O O O O O O O Hf O O Hf O O O O O Hf O Hf O O O O O O O Hf O Hf O Hf Hf O O O Hf O Hf Hf Ba Po O O Ba O O O Ba O O Ba Ba Po O O Ba O", "tags": "111001111100101010001101100110101000101010111000011100101001101101110101111211211211111112111211211121221121112122111221211122121221121121112211111111111111111111", "positions_angstrom": [[9.524, 3.91, 14.255], [4.739, 4.861, 10.537], [3.403, 8.9, 15.614], [3.596, 3.694, 6.858], [5.059, 10.08, 8.678], [6.932, 4.084, 12.493], [4.685, 2.225, 15.66], [5.665, 7.898, 14.422], [10.066, 5.444, 13.771], [1.049, 8.607, 12.312], [6.963, 6.134, 8.446], [6.933, 4.547, 8.736], [7.24, 8.131, 14.052], [4.485, 0.013, 5.468], [4.391, 7.413, 11.506], [4.47, 0.942, 7.982], [7.968, 3.905, 13.697], [0.477, 1.61, 8.125], [4.698, 9.013, 7.53], [1.615, 8.083, 7.317], [3.5, 5.228, 12.838], [0.005, 5.973, 9.484], [4.222, 6.594, 6.811], [0.572, 4.689, 11.604], [7.632, 3.39, 11.156], [10.227, 4.294, 7.468], [6.672, 10.283, 8.845], [3.891, 8.978, 11.487], [9.546, 4.053, 15.834], [5.058, 1.201, 6.465], [8.251, 7.428, 15.04], [3.952, 9.093, 6.067], [10.015, 0.113, 9.948], [4.401, 7.62, 5.53], [2.312, 8.982, 6.108], [0.42, 6.954, 7.245], [0.191, 7.338, 11.866], [8.428, 6.353, 7.743], [4.308, 3.367, 9.955], [5.656, 6.439, 7.554], [7.237, 9.778, 14.168], [4.059, 3.789, 8.406], [4.446, 4.322, 13.831], [3.255, 2.623, 10.829], [7.09, 3.2, 9.613], [4.502, 2.638, 6.014], [7.608, 0.792, 7.946], [0.862, 3.185, 7.942], [8.03, 2.126, 8.817], [7.384, 6.683, 11.418], [10.346, 2.666, 13.674], [1.191, 5.148, 10.188], [9.959, 5.845, 7.984], [2.048, 3.235, 6.842], [7.494, 8.005, 12.363], [10.395, 0.1, 8.379], [6.956, 6.967, 9.872], [1.39, 3.783, 9.369], [3.802, 5.15, 6.21], [4.499, 9.683, 10.133], [3.681, 3.165, 14.696], [8.996, 0.065, 7.517], [5.164, 5.322, 14.869], [3.832, 5.889, 11.381], [0.916, 9.347, 8.118], [10.142, 5.871, 12.238], [5.684, 2.482, 9.858], [4.273, 9.779, 12.834], [6.688, 1.162, 6.63], [2.474, 6.033, 10.485], [2.917, 7.122, 7.726], [6.481, 5.64, 12.242], [4.038, 0.761, 21.373], [1.718, 3.803, 20.651], [0.502, 9.826, 15.923], [6.835, 0.666, 25.411], [8.505, 1.592, 19.543], [5.396, 3.065, 16.81], [8.765, 6.442, 23.771], [7.619, 2.802, 18.226], [9.437, 5.836, 18.275], [10.029, 4.402, 23.029], [3.692, 3.514, 18.636], [3.92, 10.14, 17.852], [5.216, 10.008, 14.765], [1.001, 8.769, 20.664], [5.753, 3.088, 18.968], [9.357, 7.437, 19.586], [0.333, 2.754, 22.088], [5.362, 6.242, 24.28], [9.885, 1.041, 18.127], [5.682, 2.669, 22.476], [7.307, 10.487, 19.23], [3.675, 9.833, 24.239], [5.862, 10.428, 20.581], [10.414, 6.335, 22.6], [7.701, 8.02, 23.064], [3.658, 0.968, 16.057], [2.172, 0.98, 18.463], [4.563, 9.031, 19.521], [6.747, 5.243, 25.254], [0.25, 9.948, 12.71], [0.467, 7.943, 23.535], [5.595, 10.284, 24.22], [2.7, 7.888, 20.03], [9.18, 7.976, 21.626], [7.509, 3.108, 23.321], [6.413, 6.364, 22.413], [3.603, 5.916, 20.32], [3.514, 8.129, 21.861], [2.087, 2.905, 23.155], [10.275, 5.952, 20.68], [2.839, 0.977, 22.983], [6.16, 8.313, 24.391], [2.301, 9.005, 18.336], [0.155, 4.596, 19.283], [4.384, 3.278, 21.023], [6.48, 0.698, 22.603], [4.721, 4.529, 23.257], [1.704, 8.115, 13.749], [3.608, 6.974, 24.782], [3.104, 4.658, 21.989], [1.323, 4.149, 17.782], [0.618, 10.215, 19.102], [8.643, 9.699, 23.682], [9.987, 1.234, 23.126], [4.752, 1.136, 18.978], [8.999, 2.829, 25.36], [1.602, 6.439, 18.918], [1.935, 6.068, 22.748], [4.555, 1.72, 23.807], [2.999, 2.049, 19.964], [9.709, 10.65, 20.606], [8.277, 1.358, 24.241], [5.555, 9.64, 16.706], [10.301, 9.733, 22.386], [8.401, 4.485, 24.456], [6.239, 4.939, 19.506], [1.541, 1.235, 21.175], [6.661, 2.113, 20.616], [2.558, 8.101, 23.538], [1.553, 10.032, 23.287], [3.035, 5.294, 18.11], [4.266, 6.92, 15.753], [0.932, 2.279, 16.306], [1.911, 9.959, 14.625], [5.76, 1.424, 14.74], [8.764, 5.859, 11.424], [1.101, 1.814, 11.492], [6.508, 8.787, 21.535], [5.512, 3.467, 12.918], [9.716, 3.096, 20.354], [8.265, 0.122, 11.79], [2.649, 5.919, 16.116], [4.705, 6.52, 17.582], [7.347, 5.098, 16.786], [0.248, 6.84, 16.194], [5.837, 6.829, 20.371], [7.456, 7.421, 19.235], [9.995, 8.734, 18.261], [8.172, 9.928, 16.829], [2.259, 8.983, 11.286]]}, "run_times": ["melt and quench of 2 cells with the learned potential PET-MAD, 64 runs (162 atoms): 1,970 to 12,846 s each on 4 vCPUs (AMD EPYC, Intel Xeon).", "r²SCAN relaxation, 128 runs (162 atoms): 371 to 2,532 s each on 16 vCPUs (AMD EPYC, Intel Xeon).", "HSE06 single point, 4 runs (162 atoms): 584 to 1,464 s each on 16 vCPUs (AMD EPYC, Intel Xeon)."]}